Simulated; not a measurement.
{"formula": "Sr2P4O12·6H2O", "space_group": "P-1", "property": "Seebeck coefficient against doping and temperature", "of": {"carriers": "electrons"}, "method": {"name": "Boltzmann equation at a constant relaxation time, on HSE06's bands with spin–orbit coupling, as our own script fitted them to its levels and r²SCAN's", "program": "The DFT code and BoltzTraP2 26.3.1", "known_error": "In our only tests with gaps over 1 eV in r²SCAN, on three oxides and TiCoSb, whose gaps reach 2.2 eV, it fell short of all 14 measured coefficients, typically by a third."}, "notes": ["BoltzTraP2 interpolated the bands from 149 k-points that symmetry leaves distinct, and misses further points near the edges by about 1 meV.", "Each mass is that of one parabolic band with as many electrons and the same conductivity or Seebeck coefficient.", "The values without an axis are for grains of all orientations side by side. In so low a symmetry the axes are the conductivity's principal ones, which are found anew at each doping and temperature.", "While one sign of carrier conducts, the coefficient depends on how the relaxation time changes with energy, and not on its length. The second set of values has scattering in proportion to the density of states, which in doped crystals missed measurements by more, nearly always falling short, and sometimes had the wrong sign.", "The highest power factor is sought among the dopings of 10¹⁷ to 10²¹ per cm³ that give the coefficient the carriers' own sign, and leave the Fermi level within 0.5 eV of the gap.", "Doping only moves the Fermi level in the static crystal's bands, which is crude at 10²¹ per cm³. Phonon drag and polarons are left out, and whether the crystal can be so doped or so heated isn't calculated.", "The remaining notes are on the crystal's structure and ground state.", "A real form can lie above another if it is made at high pressure or temperature. DFT can also misrank two forms, as r²SCAN puts rutile above anatase, and hcp Co above bcc.", "The gap in r²SCAN is typically 20 to 30% too narrow, by our tests."], "caution": "Some of these results are doubtful; see the notes after them.", "structure": {"cell": {"a": 6.619, "b": 7.335, "c": 8.575, "alpha": 102.09, "beta": 109.91, "gamma": 95.34}, "sites": [["Sr", "2i", 0.096, 0.254, 0.1912], ["H", "2i", 0.2308, 0.5107, 0.7409], ["H", "2i", 0.2518, 0.4664, 0.913], ["H", "2i", 0.3411, 0.3264, 0.5716], ["H", "2i", 0.2824, 0.1441, 0.8973], ["H", "2i", 0.3432, 0.5317, 0.5556], ["H", "2i", 0.4772, 0.2958, 0.0415], ["P", "2i", 0.2593, 0.8037, 0.2608], ["P", "2i", 0.3435, 0.9077, 0.6263], ["O", "2i", 0.1393, 0.8974, 0.1274], ["O", "2i", 0.195, 0.9169, 0.7227], ["O", "2i", 0.2018, 0.8875, 0.4274], ["O", "2i", 0.2426, 0.5713, 0.8577], ["O", "2i", 0.2442, 0.4127, 0.5332], ["O", "2i", 0.2354, 0.5951, 0.2239], ["O", "2i", 0.3177, 0.2591, 0.9897], ["O", "2i", 0.4813, 0.1193, 0.6759], ["O", "2i", 0.4946, 0.7677, 0.6383]], "relaxed_in": "r²SCAN", "starting_structure": "a measured one from the Crystallography Open Database"}, "values": {"net_doping_per_cm3": [1e+18, 1e+19, 1e+20, 1e+21], "seebeck_coefficient_microvolt_per_K": {"300 K": [-406, -215, -70, null], "600 K": [-496, -301, -126, null], "900 K": [-550, -353, -168, null]}, "seebeck_coefficient_with_scattering_by_density_of_states_microvolt_per_K": {"300 K": [-358, -173, -46, null], "600 K": [-448, -255, -90, null], "900 K": [-501, -305, -126, null]}, "seebeck_coefficient_by_axis_microvolt_per_K": {"best conducting": {"300 K": [-406, -215, -70, null], "600 K": [-496, -301, -126, null], "900 K": [-550, -353, -169, null]}, "second": {"300 K": [-406, -215, -69, null], "600 K": [-496, -300, -126, null], "900 K": [-549, -352, -168, null]}, "third": {"300 K": [-406, -215, -70, null], "600 K": [-496, -301, -126, null], "900 K": [-550, -353, -168, null]}}, "conductivity_over_relaxation_time_1e18_per_ohm_m_s": {"300 K": [0.055, 0.55, 5.3, null], "600 K": [0.054, 0.53, 5.2, null], "900 K": [0.052, 0.52, 5.1, null]}, "conductivity_over_relaxation_time_by_axis_1e18_per_ohm_m_s": {"best conducting": {"300 K": [0.056, 0.56, 5.4, null], "600 K": [0.055, 0.55, 5.4, null], "900 K": [0.054, 0.54, 5.3, null]}, "second": {"300 K": [0.055, 0.54, 5.3, null], "600 K": [0.053, 0.53, 5.2, null], "900 K": [0.052, 0.52, 5.1, null]}, "third": {"300 K": [0.053, 0.53, 5.2, null], "600 K": [0.052, 0.52, 5.1, null], "900 K": [0.051, 0.51, 5.0, null]}}, "fermi_level_above_the_conduction_band_bottom_eV": {"300 K": [-0.06, 0.01, 0.15, null], "600 K": [-0.17, -0.04, 0.13, null], "900 K": [-0.3, -0.12, 0.11, null]}, "conductivity_mass_in_electron_masses": {"300 K": [0.51, 0.52, 0.53, null], "600 K": [0.53, 0.53, 0.54, null], "900 K": [0.54, 0.54, 0.55, null]}, "seebeck_mass_in_electron_masses": {"300 K": [0.51, 0.51, 0.51, null], "600 K": [0.51, 0.51, 0.52, null], "900 K": [0.52, 0.52, 0.52, null]}, "highest_power_factor_over_relaxation_time_1e10_W_per_m_K2_s": {"300 K": 3.0, "600 K": 8.3, "900 K": 15}, "doping_at_that_power_factor_per_cm3": {"300 K": 3e+19, "600 K": 9e+19, "900 K": 2e+20}, "seebeck_coefficient_at_that_power_factor_microvolt_per_K": {"300 K": -129, "600 K": -131, "900 K": -132}, "gap_of_these_bands_eV": 7.39}, "ground_state": {"method": "r²SCAN", "program": "dft", "energy_above_hull_meV_per_atom": 25, "magnetic_order": "none"}, "notes_on_the_results": {"notes": ["The bands are r²SCAN's, corrected by a fit to HSE06's own levels at 37 k-points. Near the edges the fit misses a point that is left out of it by about 2 meV, on average.", "The bands have a gap of 7.39 eV, against a gap of 6.19 eV in r²SCAN with spin–orbit coupling.", "Within 0.3 eV of their bottom, the conduction bands have minima at Γ (one valley).", "A null Seebeck coefficient at one doping is where the Fermi level would lie over 0.5 eV beyond the gap, which wasn't calculated.", "The remaining notes are on the crystal's structure and ground state.", "The crystal lies 25 meV per atom above another structure of this formula, one built by analogy with a form of CaH₆P₂O₉, in space group P-1 too but with its atoms arranged differently."]}, "run_times": {"this_property": ["r²SCAN+SOC single point with band energies, 5 runs (36 atoms, 36 k-points): from 17 s (bands at 7 k-points) to 2.4 min (bands at 56 k-points) on 16 vCPUs, summing to 5.3 min.", "Gaussian-process model of a hybrid's correction to the bands, 3 runs: 1 to 2 s each on 4 vCPUs (AMD EPYC), summing to 4 s.", "HSE06+SOC single point with band energies, 3 runs (36 atoms, 12 k-points, light settings): from 1.8 min to 2.3 min (both of those: bands at 9 k-points) on 32 vCPUs (Intel Xeon), summing to 6.0 min.", "BoltzTraP2, band interpolation and Boltzmann transport (36 atoms, 17 bands, 149 irreducible k-points): 5 s on 4 vCPUs (AMD EPYC).", "BoltzTraP2, band interpolation and search for valleys (36 atoms, 17 bands, 149 irreducible k-points): 3 s on 4 vCPUs (AMD EPYC).", "Together these used 4.6 vCPU-hours."]}}